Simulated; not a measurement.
{"formula": "CuS", "space_group": "P6_3/mmc", "property": "relaxed structure and ground state", "method": {"name": "r²SCAN-L", "program": "VASP 6.6.1", "in_general": "The crystal is relaxed with density functional theory in VASP, a plane-wave PAW code, using r²SCAN-L, a meta-GGA functional that takes the density's Laplacian in place of the orbitals' kinetic energy, with spin. DFT starts from a learned potential's guess (PET-MAD or PET-OMat) where that lies near the starting structure, and from the starting structure too where the guess goes far. A few collinear magnetic orders are tried wherever a moment survives, and the relaxation keeps the starting symmetry unless such an order lowers it. All this is at 0 K, for perfectly ordered crystals, without zero-point energy, spin–orbit coupling, a Hubbard U or long-range dispersion forces. VASP gives the energies, forces and stresses, and our own optimiser moves the atoms and the cell, with the stress corrected for the finite cutoff. With moments it converges badly in VASP at these settings. In our tests on 16 small magnets a tenth of its runs failed, and only four crystals had a result after four or more hours on 16 CPUs. Four elements that it doesn't take here converged in it to energies that seem too low by over 0.1 eV per atom, and a compound could do the same.", "caveats": ["In our tests this functional took one or more elements, which it isn't run on, to energies that seem too low by over 0.1 eV per atom. A compound could do the same."]}, "structure": {"cell": {"a": 3.793, "c": 16.413}, "sites": [["Cu", "2c", "1/3", "2/3", 0.25], ["Cu", "4f", "1/3", "2/3", 0.6063], ["S", "2d", "1/3", "2/3", 0.75], ["S", "4e", 0, 0, 0.0645]], "relaxed_in": "r²SCAN-L", "starting_structure": "a measured one from the Crystallography Open Database", "before_relaxation": {"space_group": "P6_3/mmc", "cell": {"a": 3.796, "c": 16.382}, "sites": [["Cu", "2c", "1/3", "2/3", 0.25], ["Cu", "4f", "1/3", "2/3", 0.6072], ["S", "2d", "1/3", "2/3", 0.75], ["S", "4e", 0, 0, 0.0637]]}}, "values": {"volume_Å3_per_atom": 17.04, "density_g_per_cm3": 4.66, "formation_energy_eV_per_atom": -0.26, "band_gap_eV": 0.0, "magnetic_order": "none"}, "measured": ["Measured at an unlisted temperature: a = 3.796 Å and c = 16.382 Å (Ohmasa et al., Mineralogical Journal, 1977; COD 9009723). The relaxed volume is the same. In the measured cell, the relaxed fractional coordinates put every atom within 0.02 Å of its measured place."], "notes_on_the_results": {"notes": ["Relaxed CuS: space group P6_3/mmc, 12 atoms in the primitive cell, 17.04 Å³ per atom, 4.66 g/cm³", "Neighbours: Cu1 has 3 S at 2.19 Å [CuS₃ trigonal plane]. Cu2 has 4 S (3 at 2.29 and 1 at 2.36 Å) [CuS₄ tetrahedron]. S1 has 5 Cu (3 at 2.19 and 2 at 2.36 Å). S2 has 1 S at 2.12 Å and 3 Cu at 2.29 Å. The shortest Cu–Cu distance is 3.22 Å.", "Formation energy: −0.260 eV per atom, from fcc Cu (space group Fm-3m) and orthorhombic S₈ (space group Fddd).", "Magnetism: no moments. No lower state came from starting with parallel spins.", "Band gap (r²SCAN-L): none, so it is a metal. Its electrons could fill whole bands, but these overlap the next by at least 1.56 eV. The density of states at the Fermi level, averaged over about 0.1 eV, is 0.30 per eV per atom."]}, "run_times": {"this_calculation": ["VASP, r²SCAN-L single point, 3 runs (12 atoms, light settings): from 2.3 min (162 k-points) to 3.9 min (162 k-points, spin-polarised) on 4 vCPUs (AMD EPYC), summing to 9.1 min.", "VASP, r²SCAN-L single point (12 atoms, 363 k-points): 91 s on 16 vCPUs (AMD EPYC).", "The learned potential PET-OMat, finite-difference Hessian to precondition DFT's relaxation (12 atoms): 10 s on 4 vCPUs (Intel Xeon).", "VASP, r²SCAN-L relaxation (12 atoms, 128 k-points, 3 steps): 2.2 min on 16 vCPUs (AMD EPYC).", "VASP, r²SCAN-L single point with band energies (12 atoms, 363 k-points, bands at 78 k-points): 3.1 min on 16 vCPUs (Intel Xeon).", "Together these used 2.4 vCPU-hours."]}}